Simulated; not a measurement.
{"formula": "AgPu4O12", "space_group": "P-1", "property": "orbital make-up of the electronic states", "method": {"name": "r²SCAN+U (U = 1 eV on Pu), with Löwdin's projections of the states", "program": "dft", "known_error": "We haven't tested it with a U on an f shell, and without a U another choice of orbitals often changes a share by 10 to 60% of itself, and typically moves a centre by 0.1 eV, or by 0.3 for an early metal's d and 0.7 for a metal's p."}, "notes": ["The DFT code projects the states on free atoms' orbitals, made orthogonal by Löwdin's method, and our own script averages over energy, so counts and shares are approximate.", "A shell's centre is the mean energy of the middle 80% of its filled states, over all its element's atoms, and its marks are the means around their 10% and 90% points. Its count includes its share of the bonds, so a formally empty shell has one too.", "What a shell has below the lowest energy that is counted, as in the 2s bands of N, O and F, is left out, so its count can be short.", "Energies are from the valence-band top, and states are counted down to −12 eV. A shell may have gaps between its marks, so its centre is a mean and needn't be a level. Weight in a distant band can pull a mark far out, and the centre too.", "The U lowers the filled states of the shell that it acts on and raises the empty ones, so these figures depend on its size.", "In reality the 5f states of Pu are much changed by spin–orbit coupling and by correlation, which are left out, so their figures are only a rough guide.", "The shares of the highest filled and the lowest empty state are means over any states that are degenerate with them. Those within 0.3 eV can differ, since a flatter band nearby can outweigh that state.", "The rest of the states lies in shells that aren't named, such as most elements' outer s, or in no orbital, as between the atoms. Most metals' empty p shells aren't projected on, so their neighbours' counts and shares take in part of that weight.", "The d shell of Pu is wide enough to take in part of the neighbours' states, so its weight in the filled states can be too high.", "The remaining notes are on the crystal's structure and ground state.", "r²SCAN+U can choose the wrong magnetic order, or give one to a crystal that really has none.", "With a U, an order of the f orbitals can distort a crystal far more than it really does."], "caution": "The crystal's structure or ground state is in some doubt; see the notes after the results.", "values": {"filled_shells": {"Ag 4d": {"electrons_per_atom": 9.1, "centre_eV": -4.67, "lower_mark_eV": -6.1, "upper_mark_eV": -2.0}, "Pu 6d": {"electrons_per_atom": 1.4, "centre_eV": -4.01, "lower_mark_eV": -5.4, "upper_mark_eV": -2.2}, "Pu 5f": {"electrons_per_atom": 4.9, "centre_eV": -1.82, "lower_mark_eV": -3.8, "upper_mark_eV": -0.5}, "O 2p": {"electrons_per_atom": 4.4, "centre_eV": -3.23, "lower_mark_eV": -5.0, "upper_mark_eV": -1.5}}, "shares_within_0.3_eV_of_the_valence_band_top_percent": {"Pu 5f": 62, "O 2p": 32, "Pu 6d": 2, "Ag 4d": 1, "the rest": 3}, "shares_within_0.3_eV_of_the_conduction_band_bottom_percent": {"Pu 5f": 57, "O 2p": 25, "Ag 4d": 11, "Pu 6d": 3, "the rest": 4}, "shares_of_the_highest_filled_state_percent": {"Pu 5f": 53, "O 2p": 42, "Ag 4d": 2, "Pu 6d": 1, "the rest": 3}, "shares_of_the_lowest_empty_state_percent": {"O 2p": 47, "Ag 4d": 34, "Pu 6d": 13, "the rest": 6}, "other_spins_edge_below_the_valence_band_top_eV": 0.82, "other_spins_edge_above_the_conduction_band_bottom_eV": 0.14, "top_and_bottom_have_opposite_spins": false}, "structure": {"cell": {"a": 7.035, "b": 7.085, "c": 7.135, "alpha": 108.56, "beta": 109.9, "gamma": 108.66}, "sites": [["Ag", "1a", 0, 0, 0], ["Pu", "1b", 0, 0, 0.5], ["Pu", "1c", 0, 0.5, 0], ["Pu", "1d", 0.5, 0, 0], ["Pu", "1h", 0.5, 0.5, 0.5], ["O", "2i", 0.0123, 0.8342, 0.1799], ["O", "2i", 0.1965, 0.5403, 0.2763], ["O", "2i", 0.2137, 0.9273, 0.6592], ["O", "2i", 0.3055, 0.3375, 0.576], ["O", "2i", 0.3157, 0.7355, 0.9725], ["O", "2i", 0.3471, 0.1668, 0.1606]], "relaxed_in": "r²SCAN+U (U = 1 eV on Pu)", "starting_structure": "a calculated one from the Alexandria database"}, "ground_state": {"method": "r²SCAN+U", "program": "dft", "energy_above_hull_meV_per_atom": 125, "magnetic_order": "ferromagnetic", "kind_of_order_is_decided_in_this_method": false}, "notes_on_the_results": {"notes": ["The remaining notes are on the crystal's structure and ground state.", "The crystal's relaxation began in space group I4/mmm with 17 atoms in the primitive cell, and didn't keep that symmetry.", "The ground state's moments on plutonium are the spins alone, without the orbital moments that spin–orbit coupling brings. The real moments on plutonium, and their order, may be quite different, or they may vanish.", "The magnetic order is undecided, since the lowest states are too close to rank with confidence.", "The gap depends on the order: in r²SCAN+U and on the same k-points, another state, with opposed spins and no net moment, has a gap that is 0.30 eV wider.", "The electrons with a U may settle in several states, and this is the lowest that a search found in this cell."]}, "run_times": {"this_property": ["r²SCAN+U single point with density of states (17 atoms, 5×5×5 k-mesh, 10×10×10 k-mesh for the density of states, spin-polarised): 4.9 min on 16 vCPUs (Intel Xeon)."]}}